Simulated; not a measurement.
{"formula": "Tl2Cu3CrF12", "space_group": "C2/m", "property": "Bader charges", "method": {"name": "r²SCAN+U (U = 3 eV on Cu and 1 eV on Cr), with Bader's analysis of the density", "program": "our DFT code", "known_error": "In our tests on over 100 crystals, our DFT code's and VASP's mean charges of an element differed by 0.01 e in the median, and by about 0.3 e at most, in perchlorates, where our DFT code's match a calculation with all the electrons."}, "notes": ["Sites are numbered by element in the order of the structure's list, and are given only where an element's atoms differ by 0.05 e or more.", "A Bader charge is not an oxidation state: in a salt it's usually smaller, and in an alloy it also counts how the atoms share the space.", "Our own script averages the atoms' charges, and gives any maximum of the density on a bond between two like atoms of a non-metal or metalloid to those atoms.", "The values leave out spin–orbit coupling.", "The remaining notes are on the crystal's structure and ground state.", "In our tests on five chlorides and bromides, the gap in r²SCAN with a U was up to 1.5 eV too narrow. We have tested no fluoride, whose gap may be several eV too narrow.", "r²SCAN+U can choose the wrong magnetic order, or give one to a crystal that really has none.", "Where Cu is beyond divalent, the gap and the moments can be false: r²SCAN with a U gave both to LaCuO₃, whose films are paramagnetic metals (Wang et al., arXiv:2504.07369, 2025).", "With a U, an order of the d orbitals can distort a crystal far more than it really does."], "values": {"mean_charges_e": {"Tl": 0.93, "Cu": 1.46, "Cr": 2.32, "F": -0.71}, "charges_of_unlike_sites_e": {"F1": -0.73, "F2": -0.73, "F3": -0.68, "F4": -0.73}, "mean_basin_volumes_Å3": {"Tl": 33.8, "Cu": 8.9, "Cr": 6.3, "F": 14.2}}, "structure": {"cell": {"a": 12.054, "b": 6.99, "c": 7.689, "beta": 122.58}, "sites": [["Tl", "4i", 0.3752, 0, 0.6859], ["Cu", "2a", 0, 0, 0], ["Cu", "4e", 0.25, 0.25, 0], ["Cr", "2c", 0, 0, 0.5], ["F", "4i", 0.0731, 0, 0.3395], ["F", "4i", 0.3257, 0, 0.0687], ["F", "8j", 0.117, 0.1837, 0.6595], ["F", "8j", 0.1264, 0.1989, 0.0756]], "relaxed_in": "r²SCAN+U (U = 3 eV on Cu and 1 eV on Cr)", "starting_structure": "a calculated one from the Alexandria database"}, "ground_state": {"method": "r²SCAN+U", "program": "our DFT code", "energy_above_hull_meV_per_atom": 47, "magnetic_order": "ferrimagnetic"}, "notes_on_the_results": {"notes": ["The remaining notes are on the crystal's structure and ground state.", "The crystal's relaxation began in space group R-3m with 18 atoms in the primitive cell, and didn't keep that symmetry."]}, "run_times": {"this_property": ["Our DFT code, r²SCAN+U single point with Bader charges (18 atoms, 144 k-points, spin-polarised): 59 s on 16 vCPUs (Intel Xeon)."]}}